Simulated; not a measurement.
{"formula": "Na2Po", "space_group": "Fm-3m", "property": "refractive index and optical absorption", "method": {"name": "r²SCAN with spin–orbit coupling, by independent particles, with the shift that would give HSE06's gap without the coupling, and without excitons, local fields or phonons", "program": "dft", "known_error": "In our tests it missed 15 measured gaps of compounds of Tl, Pb or Bi by 0.4 eV on average, mostly too low, and eight refractive indices were 4% too high."}, "notes": ["Each transition is smeared by 0.1 eV, which limits how well an onset is placed.", "The remaining notes are on the crystal's structure and ground state.", "Nearly all the compounds of Po from which the hull is built are copies of like elements' compounds, so a missing competing phase is likelier than usual.", "Without spin–orbit coupling, the gap in r²SCAN+rVV10 of a compound of Pb, Bi or Po can be far wider than the real one, as it is in PbTe and Bi₂Te₃.", "With spin–orbit coupling a gap in r²SCAN+rVV10 is usually too narrow, so it needn't be nearer the real one than the gap without."], "caution": "Some of these results are doubtful; see the notes after them.", "structure": {"cell": {"a": 7.416}, "sites": [["Na", "8c", 0.25, 0.25, 0.25], ["Po", "4a", 0, 0, 0]], "relaxed_in": "r²SCAN+rVV10", "starting_structure": "a guess, made by putting other elements into another crystal's structure, with its cell estimated from like compounds, by learned potentials and a fit to DFT's volumes"}, "values": {"refractive_index_at_long_wavelengths": 2.27, "electronic_permittivity": 5.16, "refractive_index_at_589_nm": 2.47, "abbe_number": null, "onset_of_direct_absorption_at_1_per_μm_eV": 1.37, "onset_above_band_gap_eV": 0.04, "onset_of_direct_absorption_at_10_per_μm_eV": 2.82, "direct_absorption_at_589_nm_per_μm": 5.6, "efficiency_of_an_ideal_solar_cell_0.5_μm_thick_by_direct_absorption_percent": 31.6}, "ground_state": {"method": "r²SCAN+rVV10", "program": "dft", "energy_above_hull_meV_per_atom": 0, "magnetic_order": "none"}, "notes_on_the_results": {"notes": ["Every transition is moved up by 0.13 eV, which without the coupling would make the least direct gap 1.99 eV, as in HSE06. The coupling narrows r²SCAN's least direct gap by 0.66 eV, to 1.20 eV, which the shift makes 1.33 eV. It narrows r²SCAN's band gap by 0.66 eV, and the same change turns the 1.99 eV in HSE06 into 1.33 eV.", "Up to 8 eV, the mean ε₂, smoothed by 0.1 eV, has peaks of 7.1 at 4.3 eV, 6.6 at 5.2 eV and 6.7 at 5.9 eV.", "Light of 589 nm lies above the direct gap, so the index there is the real part of a complex one, which we haven't tested and which can change fast with the wavelength. The index rises by 0.0666 from 656 to 486 nm, for an Abbe number of 22.1, which doesn't count, since the crystal absorbs at or near those wavelengths.", "Sunlight (AM1.5G) offers 35.2 mA/cm² above the band gap of 1.33 eV, of which a film 500 nm thick on a mirror, with no reflection at its front, absorbs 33.3. With only the radiative loss of a perfect absorber with that gap, a film's efficiency would be 31.6%.", "Without the coupling, by the same functional and shift, absorption would reach 1 per μm at 2.00 eV, which is 0.01 eV above its band gap of 1.99 eV; at 589 nm the absorption would be 2.7 per μm and the index 2.52; a film's efficiency would be 22.1%."]}, "run_times": {"this_property": ["r²SCAN single point, 2 runs (3 atoms): 2 s (5×5×5 k-mesh) and 2 s (7×7×7 k-mesh) on 4 vCPUs (AMD EPYC).", "r²SCAN single point with band energies, 2 runs (3 atoms, 5×5×5 k-mesh): 2 s (bands at 2 k-points) and 3 s (bands at 29 k-points) on 4 vCPUs (AMD EPYC).", "HSE06 single point with band energies (3 atoms, 5×5×5 k-mesh, bands at 1 k-point): 9 s on 16 vCPUs (AMD EPYC).", "r²SCAN+SOC single point with band energies (3 atoms, 5×5×5 k-mesh, with a search for the band edges over many further k-points): 15 s on 4 vCPUs (AMD EPYC).", "r²SCAN+SOC single point with independent-particle optics (3 atoms, 6×6×6 k-mesh, 36×36×36 k-mesh for the optics, 38 empty bands): 4.2 min on 16 vCPUs (AMD EPYC).", "r²SCAN single point with independent-particle optics (3 atoms, 6×6×6 k-mesh, 36×36×36 k-mesh for the optics, 19 empty bands): 37 s on 16 vCPUs (AMD EPYC).", "r²SCAN single point with independent-particle optics (3 atoms, 6×6×6 k-mesh, 19 empty bands, k·p interpolation between the k-points): 7 s on 4 vCPUs (AMD EPYC).", "Together these used 81 vCPU-minutes."]}}